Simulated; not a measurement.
{"formula": "NaCuHfTe2S", "space_group": "Cmcm", "property": "relaxed structure and formation energy", "method": {"name": "r²SCAN", "program": "dft", "known_error": "On compounds other than oxides and halides in our tests, it missed measured formation enthalpies by 0.06 eV per atom and volumes by 1.6% on average. Its competing phases and elements may have used any of our builds. Put on one zero, their energies agreed within 0.13 meV per atom in nine of ten, but about one magnetic run in fifty ended in another state."}, "notes": ["A learned potential took the relaxation's first steps, and DFT finished it. No distortion of lower symmetry was looked for, except any that an order of spins or orbitals brings, so the crystal may be unstable against one.", "The hull is built from a list of measured and predicted phases of these elements, in the same method. Most of those were relaxed by a learned potential and then loosely by DFT, which in a few left the potential's cell as it was.", "In our tests the cohesive energies of 22 transition metals missed by 0.4 eV per atom on average, and a compound carries its elements' errors in proportion.", "Our list of phases has no other structure of this formula, so none was compared.", "r²SCAN puts Cu's and Ag's filled d levels too high, so such a compound's gap is typically 0.6 to 1.1 eV too narrow, and can close."], "caution": "Some of these results are doubtful; see the notes after them.", "structure": {"cell": {"a": 3.965, "b": 14.624, "c": 10.033}, "sites": [["Na", "4c", 0, 0.2832, 0.25], ["Cu", "4c", 0, 0.527, 0.25], ["Hf", "4a", 0, 0, 0], ["Te", "8f", 0, 0.3606, 0.5514], ["S", "4c", 0, 0.9442, 0.25]], "relaxed_in": "r²SCAN", "before_relaxation": {"source": "a calculated one from the Open Quantum Materials Database", "space_group": "Cmcm", "cell": {"a": 3.931, "b": 14.609, "c": 10.003}, "sites": [["Na", "4c", 0, 0.2755, 0.25], ["Cu", "4c", 0, 0.5292, 0.25], ["Hf", "4a", 0, 0, 0], ["Te", "8f", 0, 0.358, 0.5493], ["S", "4c", 0, 0.944, 0.25]]}}, "values": {"formation_energy_eV_per_atom": -0.983, "energy_above_hull_meV_per_atom": 57, "cohesive_energy_eV_per_atom": 4.12, "band_gap_eV": 0.06, "gap_is_direct": true, "least_direct_gap_eV": 0.06, "density_g_per_cm3": 6.31, "volume_Å3_per_atom": 24.24, "magnetic_order": "none", "formation_energy_with_spin_orbit_eV_per_atom": -0.977, "band_gap_with_spin_orbit_eV": 0.0, "states_at_fermi_level_with_spin_orbit_per_eV_per_atom": 0.009, "dimensions_of_bonding": 3, "is_polar": false, "nearest_neighbours_Å": {"Cu–S": 2.32, "Cu–Te": 2.58, "Hf–S": 2.64, "Na–S": 3.08}, "neighbours": {"Na": "2 S at 3.08 Å and 6 Te (2 at 3.23 and 4 at 3.51 Å)", "Cu": "2 S at 2.32 Å (117° apart), 2 Te at 2.58 Å and 4 Hf at 3.22 Å [CuS₂Te₂ tetrahedron, angles 101 to 117°]", "Hf": "2 S at 2.64 Å, 4 Te at 2.89 Å and 4 Cu at 3.22 Å [HfS₂Te₄ octahedron, angles 87 to 93°]", "Te": "1 Cu at 2.58 Å, 2 Hf at 2.89 Å and 3 Na (1 at 3.23 and 2 at 3.51 Å)", "S": "2 Cu at 2.32 Å (117° apart), 2 Hf at 2.64 Å and 2 Na at 3.08 Å"}, "shortest_distances_of_other_pairs_Å": {"Na–Cu": 3.57, "Na–Na": 3.97, "Cu–Cu": 3.97, "Hf–Hf": 3.97}, "lowest_mixture_of_other_formulas": [{"formula": "Cu2HfTe3", "space_group": "C2/m", "share_of_atoms": 0.333, "formation_energy_eV_per_atom": -0.557, "structure_is_from": "the Materials Project"}, {"formula": "Na2HfS3", "space_group": "C2/m", "share_of_atoms": 0.333, "formation_energy_eV_per_atom": -1.72, "structure_is_by_analogy": true}, {"formula": "NaCuHfTe3", "space_group": "Pnma", "share_of_atoms": 0.333, "formation_energy_eV_per_atom": -0.841, "structure_is_by_analogy": true}], "energy_above_that_mixture_meV_per_atom": 57}, "notes_on_the_results": {"notes": ["The values with spin–orbit coupling rest on a further run, with no atom moved. All the others leave it out. The states at the Fermi level that it has with the coupling are averaged over about 0.1 eV, and the mesh of k-points doesn't resolve so few.", "With a gap as narrow as this crystal's, r²SCAN can put the wrong valley lowest, as it does in Ge.", "Through its 6 Te and 2 S, Na shares faces with 2 Na, edges with 4 Na, 3 Cu and 6 Hf, and corners with 4 Cu and 4 Hf. Through its 2 Te and 2 S, Cu shares edges with 3 Na and 4 Hf, and corners with 4 Na and 2 Cu (Cu–S–Cu 117°). Through its 4 Te and 2 S, Hf shares edges with 6 Na, 4 Cu and 2 Hf, and corners with 4 Na and 2 Hf (Hf–S–Hf 144°).", "The formation energy is relative to bcc Na, fcc Cu, hcp Hf, trigonal Te and orthorhombic S₈.", "No lower state came from starting with parallel spins.", "The band gap is direct, at Γ.", "With spin–orbit coupling it has no gap, as the valence and conduction bands touch."]}, "run_times": {"relaxation_and_ground_state": ["The learned potential PET-MAD, first guess at the structure, which DFT may not use (12 atoms): 14 s on 4 vCPUs (AMD EPYC).", "r²SCAN single point, 5 runs (12 atoms): from 19 s (120 k-points, light settings) to 35 s (120 k-points, spin-polarised, light settings) on 4 vCPUs (Intel Xeon), summing to 2.2 min.", "r²SCAN relaxation, 2 runs (12 atoms): 10 s (320 k-points, 3 steps) and 21 s (144 k-points, 7 steps) on 16 vCPUs.", "r²SCAN single point with band energies (12 atoms, 160 k-points, bands at 168 k-points): 23 s on 16 vCPUs (Intel Xeon).", "r²SCAN single point with band energies (12 atoms, 160 k-points, bands at 9 k-points): 31 s on 4 vCPUs (Intel Xeon).", "r²SCAN+SOC single point with band energies (12 atoms, 120 k-points, bands at 10 k-points): 15 s on 16 vCPUs (Intel Xeon).", "r²SCAN+SOC single point with density of states (12 atoms, 81 k-points, 648-point k-mesh for the density of states): 7.7 min on 16 vCPUs (Intel Xeon).", "Together these used 2.5 vCPU-hours."]}}